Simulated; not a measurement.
{"formula": "SrAlSn3", "space_group": "I4mm", "property": "relaxed structure and formation energy", "method": {"name": "r²SCAN", "program": "dft", "known_error": "On alloys and other crystals with few anions or none in our tests, it missed measured formation enthalpies by 0.05 eV per atom and volumes by 1.5% on average. Its competing phases and elements may have used any of our builds. Put on one zero, their energies agreed within 0.13 meV per atom in nine of ten, but about one magnetic run in fifty ended in another state."}, "notes": ["DFT took every step of the relaxation. No distortion of lower symmetry was looked for, except any that an order of spins or orbitals brings, so the crystal may be unstable against one.", "The values with spin–orbit coupling rest on a further run, with no atom moved. All the others leave it out.", "The hull is built from a list of measured and predicted phases of these elements, in the same method. Most of those were relaxed by a learned potential and then loosely by DFT, which in a few left the potential's cell as it was.", "The states at the Fermi level are averaged over about 0.1 eV.", "A label such as Sn1 counts that element's sites, in the structure's order.", "The formation energy is relative to fcc Sr (ferromagnetic in r²SCAN, unlike the real metal; the moments lower that metal by about 8 meV per Sr atom), fcc Al and grey Sn.", "Our list of phases has no other structure of this formula, so none was compared.", "r²SCAN puts grey tin, the reference for Sn, about 0.1 eV per atom too far below white tin, the metal (against the real difference in Mehl et al., arXiv:2010.07168). So a metal's formation energy can be about 0.1 eV too high for each Sn atom, as our fit to measured intermetallics also finds, with a wide scatter. That changes its energy above the hull only where elemental Sn is a competing phase."], "values": {"formation_energy_eV_per_atom": -0.26, "energy_above_hull_meV_per_atom": 102, "cohesive_energy_eV_per_atom": 3.29, "band_gap_eV": 0.0, "states_at_fermi_level_per_eV_per_atom": 0.32, "unenhanced_sommerfeld_coefficient_mJ_per_K2_per_mol_of_atoms": 0.76, "density_g_per_cm3": 5.45, "volume_Å3_per_atom": 28.71, "magnetic_order": "none", "formation_energy_with_spin_orbit_eV_per_atom": -0.26, "band_gap_with_spin_orbit_eV": 0.0, "states_at_fermi_level_with_spin_orbit_per_eV_per_atom": 0.32, "dimensions_of_bonding": 3, "is_polar": true, "nearest_neighbours_Å": {"Al–Sn": 2.71, "Sr–Al": 3.56}, "neighbours": {"Sr": "5 Al (1 at 3.56 and 4 at 4.05 Å) and 13 Sn at 3.67 to 3.94 Å", "Al": "5 Sn (1 at 2.71 and 4 at 2.84 Å) and 5 Sr (1 at 3.56 and 4 at 4.05 Å)", "Sn1": "1 Al at 2.71 Å, 4 Sn at 2.98 Å and 5 Sr (1 at 3.90 and 4 at 3.94 Å)", "Sn2": "2 Al at 2.84 Å, 2 Sn at 2.98 Å and 4 Sr (2 at 3.67 and 2 at 3.68 Å)"}, "lowest_mixture_of_other_formulas": [{"formula": "SrSn2", "space_group": "P6_3mc", "share_of_atoms": 0.6, "formation_energy_eV_per_atom": -0.604, "structure_is_by_analogy": true}, {"formula": "Al", "share_of_atoms": 0.2}, {"formula": "Sn", "share_of_atoms": 0.2}], "energy_above_that_mixture_meV_per_atom": 102}, "structure": {"cell": {"a": 5.313, "c": 10.17}, "sites": [["Sr", "2a", 0, 0, 0], ["Al", "2a", 0, 0, 0.3502], ["Sn", "2a", 0, 0, 0.6168], ["Sn", "4b", 0, 0.5, 0.2505]], "relaxed_in": "r²SCAN", "before_relaxation": {"source": "a calculated one from the Alexandria database", "space_group": "Fmm2", "cell": {"a": 7.484, "b": 7.606, "c": 10.274}, "sites": [["Sr", "4a", 0, 0, 0], ["Al", "4a", 0, 0, 0.3485], ["Sn", "4a", 0, 0, 0.6135], ["Sn", "8b", 0.25, 0.25, 0.2504]]}}, "notes_on_the_results": {"notes": ["The crystal's relaxation began in space group Fmm2 with 5 atoms in the primitive cell, and ended within 0.03 Å of the higher symmetry of space group I4mm.", "No moments survive from a start with parallel spins."]}, "run_times": {"relaxation_and_ground_state": ["The learned potential PET-MAD, first guess at the structure, which DFT may not use (5 atoms): 11 s on 4 vCPUs (Intel Xeon).", "r²SCAN single point, 7 runs (5 atoms): from 6 s (75 k-points, spin-polarised) to 13 s (245 k-points, spin-polarised, light settings) on 4 vCPUs (AMD EPYC), summing to 64 s.", "r²SCAN relaxation, 4 runs (5 atoms): from 9 s (5×5×5 k-mesh, 5 steps) to 24 s (245 k-points, 11 steps) on 4 vCPUs (AMD EPYC), summing to 53 s.", "r²SCAN relaxation, 2 runs (5 atoms): 12 s (600 k-points, 5 steps) and 23 s (588 k-points, 7 steps) on 16 vCPUs.", "r²SCAN single point with band energies (5 atoms, 392 k-points, bands at 153 k-points): 21 s on 4 vCPUs (AMD EPYC).", "r²SCAN single point with density of states (5 atoms, 147 k-points, 1,176-point k-mesh for the density of states): 11 s on 4 vCPUs (AMD EPYC).", "r²SCAN+SOC single point with density of states (5 atoms, 147 k-points, 1,176-point k-mesh for the density of states): 16 s on 16 vCPUs (AMD EPYC).", "Together these used 24 vCPU-minutes."]}}